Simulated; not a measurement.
{"formula": "ZnSe", "space_group": "F-43m", "property": "a dopant's or impurity's charge states, levels and formation energy", "of": {"defect": "interstitial Pt"}, "series": ["Guests between the atoms in ZnSe (F-43m)", "Pt between the atoms in different crystals"], "results": {"r²SCAN": {"method": {"name": "r²SCAN supercell at one k-point, searched from several starting structures in PBEsol, corrected for its size, and set against HSE06's band edges, with the energies of the states that are stable or nearly so from a larger supercell of 128 atoms", "program": "VASP 6.6.1 for the supercells and the alignment of the band edges, and our DFT code for the host's permittivities, gap in HSE06 and competing phases, with our own scripts for the search, the relaxations and the size correction", "known_error": "As it's run here, against 10 measured levels of interstitials (all in Si or Ge), this method was 0.08 eV off on average, or 7% of the gap (18% at worst), where guessing mid-gap is 27% off. Any that it didn't find in the gap (2) count as at its edge. That passed our mark. As it's run here, against 33 measured levels of 4d and 5d metals on a site (21 in Si or Ge), this method was 0.18 eV off on average, or 14% of the gap (35% at worst), and mostly too high, where guessing mid-gap is 26% off. Any that it didn't find in the gap (5) count as at its edge. That passed our mark. The tests of the method as it's run here weren't blind: the calculation, and our rules for which values count, were refined after results on those cases had been seen, though nothing was fitted to them. Formation energies were checked only for 8 interstitial 3d metals in Si, and were 0.43 eV (16%) from measured ones on average, and mostly too low.", "formation_energies": "They are VASP's, all lowered by 0.03 eV, which is our DFT code's difference from it on single points at a charge of 0, each with its own elements. That is because VASP's PAW files here are lighter."}, "values": {"host_band_gap_in_HSE06_eV": 2.42, "stable_charges": [2, 1, 0], "further_charges_may_be_stable": true, "transition_levels": [{"charges": "+2/+1", "above_valence_band_eV": 0.23, "below_conduction_band_eV": 2.19}, {"charges": "+1/0", "above_valence_band_eV": 0.62, "below_conduction_band_eV": 1.8}], "formation_energy_with_fermi_level_at_valence_band_top_eV": {"+2": 1.52, "+1": 1.75, "0": 2.37}, "formation_energy_with_fermi_level_in_mid_gap_eV": 2.37, "growth_for_these_energies": {"favours_the_defect": "most", "chemical_potentials_from_elements_at_0_K_eV": {"Pt": -0.18}, "in_equilibrium_with": ["solid Pt₅Se₄ from the Materials Project", "solid PtZn from the Materials Project"]}, "unpaired_electrons": {"+2": 0, "+1": 1, "0": 0}}, "bader_charges": {"method": "Bader's partition of r²SCAN's density in our DFT code, on VASP's structures and spins, in units of e. They are usually much smaller than formal charges.", "by_the_cell's_charge": {"+2": {"guest": -0.06, "nearest_neighbours": [{"element": "Zn", "count": 4, "mean_charge": 0.86, "in_the_perfect_crystal": 0.84}, {"element": "Se", "count": 4, "mean_charge": -0.66, "in_the_perfect_crystal": -0.84}]}, "+1": {"guest": -0.28, "nearest_neighbours": [{"element": "Zn", "count": 3, "mean_charge": 0.83, "in_the_perfect_crystal": 0.84}, {"element": "Se", "count": 2, "mean_charge": -0.56, "in_the_perfect_crystal": -0.84}]}, "0": {"guest": -0.43, "nearest_neighbours": [{"element": "Zn", "count": 3, "mean_charge": 0.82, "in_the_perfect_crystal": 0.84}, {"element": "Se", "count": 2, "mean_charge": -0.69, "in_the_perfect_crystal": -0.84}]}}}, "second_code": {"method": "Our DFT code repeated the stable states in r²SCAN as single points on VASP's structures and spins, with its own PAW files and its own energies of the elements. It then searched each for a lower electronic state, with the spin free and the atoms held. The structures, the band edges, any change in a larger supercell and any hydrogen-like estimate are taken from the first calculation, so those aren't checked.", "levels_above_valence_band": {"(+2/+1)": {"VASP_eV": 0.23, "dft_eV": 0.26, "difference_as_percent_of_the_gap": 1.2}, "(+1/0)": {"VASP_eV": 0.62, "dft_eV": 0.62, "difference_as_percent_of_the_gap": 0.1}}, "formation_energy_from_the_elements_in_mid_gap": {"VASP_eV": 2.21, "dft_eV": 2.19, "difference_as_percent": -1.2}, "search_by_charge": {"+2": "It found no state more than 0.05 eV lower.", "+1": "It found no state more than 0.05 eV lower.", "0": "It found no state more than 0.05 eV lower."}}, "g0w0": {"method": "Our DFT code ran G₀W₀ from r²SCAN, without spin–orbit coupling, on the host's own cell, with a k-mesh of 4×4×4, and on the defect's closed shells, with the supercell's 54 sites and one k-point. A closed shell's quasiparticle gives the level with the atoms held, and our own code corrects that for the cell's size, taking its charge as a point. VASP's energy of the relaxation that follows is added where an electron leaves, and subtracted where one arrives. A level that takes several electrons at once is the mean of its steps. These levels weren't converged in the cell's size or checked against measurements, and a d or f level can depend strongly on the functional from which G₀W₀ starts.", "host's_gap_eV": 2.77, "levels": {"(+2/+1)": {"r²SCAN's_level_as_percent_of_HSE06's_gap": 9, "G₀W₀'s_level_above_its_valence_band_eV": 0.38, "as_percent_of_its_gap": 14, "steps": [{"from_charge": 2, "to_charge": 1, "G₀W₀'s_level_with_the_atoms_held_eV": 0.96, "r²SCAN's_relaxation_energy_eV": 0.5, "change_in_a_larger_supercell_eV": -0.08}]}, "(+1/0)": {"r²SCAN's_level_as_percent_of_HSE06's_gap": 25, "G₀W₀'s_level_above_its_valence_band_eV": 0.8, "as_percent_of_its_gap": 29, "steps": [{"from_charge": 0, "to_charge": 1, "G₀W₀'s_level_with_the_atoms_held_eV": 0.52, "r²SCAN's_relaxation_energy_eV": 0.23, "change_in_a_larger_supercell_eV": 0.05}]}}}}, "HSE06": {"method": {"name": "HSE06 supercell at one k-point, with the atoms relaxed from where r²SCAN left them after a search in PBEsol, and corrected for its size, with r²SCAN's changes of energy in a larger supercell of 128 atoms", "program": "Our DFT code, after the semilocal runs in VASP 6.6.1, with our own scripts for the search, the relaxations and the size correction", "known_error": "As it's run here, against 9 measured levels of interstitials (all in Si or Ge), this method was 0.13 eV off on average, or 12% of the gap (28% at worst), where guessing mid-gap is 26% off. Any that it didn't find in the gap (2) count as at its edge. That missed our pass mark, since it lacked over a fifth of the levels. It gave no value for 1 more. As it's run here, against 33 measured levels of 4d and 5d metals on a site (21 in Si or Ge), this method was 0.12 eV off on average, or 10% of the gap (32% at worst), and mostly too high, where guessing mid-gap is 26% off. Any that it didn't find in the gap (6) count as at its edge. That passed our mark. The tests of the method as it's run here weren't blind: the calculation, and our rules for which values count, were refined after results on those cases had been seen, though nothing was fitted to them."}, "values": {"host_band_gap_eV": 2.42, "stable_charges": [2, 1, 0], "further_charges_may_be_stable": true, "transition_levels": [{"charges": "+2/+1", "above_valence_band_eV": 0.4, "below_conduction_band_eV": 2.02}, {"charges": "+1/0", "above_valence_band_eV": 0.56, "below_conduction_band_eV": 1.86}], "capture_of_a_carrier": {"charge_before": 1, "captures": "electron", "zero_phonon_line_eV": 1.86, "relaxation_energy_eV": 0.29, "mean_phonon_energy_meV": 27, "huang_rhys_factor": 10.9, "classical_barrier_to_nonradiative_capture_eV": 2.15, "emission_peak_if_radiative_eV": 1.57, "emission_width_at_300_K_eV": 0.3}}}, "DD-RSH-CAM": {"method": {"name": "DD-RSH-CAM supercell at one k-point, with the atoms relaxed from where r²SCAN left them after a search in PBEsol, and corrected for its size, with r²SCAN's changes of energy in a larger supercell of 128 atoms", "program": "Our DFT code, after the semilocal runs in VASP 6.6.1, with our own scripts for the search, the relaxations and the size correction", "known_error": "As it's run here, against 9 measured levels of interstitials (all in Si or Ge), this method was 0.23 eV off on average, or 20% of the gap (54% at worst), and mostly too high, where guessing mid-gap is 26% off. Any that it didn't find in the gap (2) count as at its edge. That missed our pass mark, since it lacked over a fifth of the levels. It gave no value for 1 more. As it's run here, against 31 measured levels of 4d and 5d metals on a site (21 in Si or Ge), this method was 0.17 eV off on average, or 13% of the gap (32% at worst), and mostly too high, where guessing mid-gap is 25% off. Any that it didn't find in the gap (6) count as at its edge. That passed our mark. It gave no value for 2 more. The tests of the method as it's run here weren't blind: the calculation, and our rules for which values count, were refined after results on those cases had been seen, though nothing was fitted to them."}, "values": {"host_band_gap_eV": 3.08, "stable_charges": [2, 0], "further_charges_may_be_stable": true, "transition_levels": [{"charges": "+2/0", "above_valence_band_eV": 0.82, "below_conduction_band_eV": 2.26}]}}}, "formation_energy_from_the_elements_in_mid_gap": {"about": "The guest comes from its element at 0 K, and any atom that it replaces returns to its own, so no compound limits their chemical potentials. The Fermi level is in the middle of HSE06's gap, and each method has its own lowest charge there. The elements have r²SCAN's structures and magnetic orders in each method, but for weak moments and moves worth under 0.05 eV, and any change that r²SCAN found in a larger supercell is added in each. Unless it's noted otherwise, the r²SCAN and rev-vdW-DF2 values are VASP's, shifted by our DFT code's difference from it on single points in r²SCAN. The HSE06 value comes from the same code and supercells as its levels, with no dispersion forces. The rev-vdW-DF2 value comes from single points in VASP on r²SCAN's structures and spins, at each charge within 0.5 eV of the lowest in r²SCAN. HSE06's and rev-vdW-DF2's formation energies haven't been checked against measurements. HSE06's value rests on elemental Pt, and a hybrid is poorly suited to a metal with partly filled d bands.", "r²SCAN": {"program": "VASP, shifted towards our DFT code", "charge": 0, "energy_eV": 2.19}, "HSE06": {"program": "our DFT code", "charge": 0, "energy_eV": 2.03, "by_charge_with_fermi_level_at_valence_band_top_eV": {"+2": 1.07, "+1": 1.47, "0": 2.03}}, "rev-vdW-DF2": {"program": "VASP, shifted towards our DFT code", "charge": 0, "energy_eV": 2.28}, "agreement": {"on_the_sign": "they agree", "spread_eV": 0.25, "spread_as_percent_of_the_mean_size": 12}}, "explaining_quantities": {"about": "These are for the first supercell, and the charges that came out stable, except those whose energy is only an estimate. Each functional relaxes from the last one's structure, and stops once it's predicted to gain under 8 meV more (16 in r²SCAN, after its first step), so distances may be a few hundredths of an Å off its own minimum, or still the last one's. One k-point can split bonds that should be equal, by as much as 6% for a soft centre in a narrow gap, and so a splitting of that size doesn't show a real distortion. A guest's move off its site may be false too. Orbitals are Kohn–Sham ones at the supercell's one k-point, which misses the band edges, and count from that functional's own valence-band top with no correction for the cell's charge, so they aren't transition levels. The nearest atoms needn't all be bonded.", "host_band_edges_on_r²SCAN's_structure_with_the_mean_potentials_aligned": {"r²SCAN": {"valence_band_top_eV": 0.0, "conduction_band_bottom_eV": 1.86}, "HSE06": {"valence_band_top_eV": -0.34, "conduction_band_bottom_eV": 2.08}}, "host_static_permittivity_in_r²SCAN_principal_values": [9.5, 9.5, 9.5], "r²SCAN": {"moments_and_shares": "within VASP's atomic spheres", "by_charge": {"+2": {"no_atom_moved_in_this_functional": true, "nearest_atoms_Å": {"Se": [2.6, 2.6, 2.62, 2.63], "Zn": [2.63, 2.65, 2.66, 2.67]}, "largest_move_of_a_host_atom_Å": 0.45, "the_cell's_moment_μB": 0, "highest_filled_orbital": {"eV": -0.22, "percent_on_the_guest": 3}, "lowest_empty_orbital": {"eV": 0.75, "percent_on_the_guest": 44}}, "+1": {"nearest_atoms_Å": {"Se": [2.38, 2.38, 2.97], "Zn": [2.39, 2.77, 2.77]}, "largest_move_of_a_host_atom_Å": 0.49, "the_cell's_moment_μB": 1, "moment_on_the_guest_μB": 0.35, "highest_filled_orbital": {"eV": -0.07, "percent_on_the_guest": 9}, "lowest_empty_orbital": {"eV": 0.31, "percent_on_the_guest": 44}}, "0": {"no_atom_moved_in_this_functional": true, "nearest_atoms_Å": {"Zn": [2.36, 2.67, 2.68], "Se": [2.42, 2.43, 2.92]}, "largest_move_of_a_host_atom_Å": 0.41, "the_cell's_moment_μB": 0, "highest_filled_orbital": {"eV": 0.46, "percent_on_the_guest": 45}, "lowest_empty_orbital": {"eV": 2.95, "percent_on_the_guest": 3}}}}, "HSE06": {"moments_and_shares": "Hirshfeld's and Voronoi's, in our DFT code", "by_charge": {"+2": {"nearest_atoms_Å": {"Se": [2.56, 2.57, 2.58, 2.58], "Zn": [2.66, 2.68, 2.7, 2.7]}, "largest_move_of_a_host_atom_Å": 0.44, "the_cell's_moment_μB": 0, "highest_filled_orbital": {"eV": -0.25, "percent_on_the_guest": 1}, "lowest_empty_orbital": {"eV": 1.51, "percent_on_the_guest": 34}}, "+1": {"nearest_atoms_Å": {"Se": [2.35, 2.36, 2.93], "Zn": [2.41, 2.79, 2.79]}, "largest_move_of_a_host_atom_Å": 0.49, "the_cell's_moment_μB": 1, "moment_on_the_guest_μB": 0.4, "highest_filled_orbital": {"eV": -0.07, "percent_on_the_guest": 9}, "lowest_empty_orbital": {"eV": 0.95, "percent_on_the_guest": 35}}, "0": {"nearest_atoms_Å": {"Zn": [2.35, 2.7, 2.7], "Se": [2.41, 2.41, 2.92]}, "largest_move_of_a_host_atom_Å": 0.4, "the_cell's_moment_μB": 0, "highest_filled_orbital": {"eV": 0.43, "percent_on_the_guest": 30}, "lowest_empty_orbital": {"eV": 3.58, "percent_on_the_guest": 2}}}}, "DD-RSH-CAM": {"moments_and_shares": "Hirshfeld's and Voronoi's, in our DFT code", "by_charge": {"+2": {"nearest_atoms_Å": {"Se": [2.56, 2.57, 2.57, 2.58], "Zn": [2.67, 2.69, 2.7, 2.7]}, "largest_move_of_a_host_atom_Å": 0.45, "the_cell's_moment_μB": 0, "highest_filled_orbital": {"eV": -0.25, "percent_on_the_guest": 1}, "lowest_empty_orbital": {"eV": 2.03, "percent_on_the_guest": 34}}, "0": {"nearest_atoms_Å": {"Zn": [2.35, 2.71, 2.71], "Se": [2.39, 2.4, 2.9]}, "largest_move_of_a_host_atom_Å": 0.38, "the_cell's_moment_μB": 0, "highest_filled_orbital": {"eV": 0.44, "percent_on_the_guest": 28}, "lowest_empty_orbital": {"eV": 4.24, "percent_on_the_guest": 2}}}}}, "structure": {"host": {"relaxed_in": "r²SCAN", "relaxed_by": "our DFT code", "cell": {"a": 5.667}, "sites": [["Zn", "4a", 0, 0, 0], ["Se", "4c", 0.25, 0.25, 0.25]], "starting_structure": "a measured one from the Crystallography Open Database"}, "defect_in_r²SCAN": {"supercell_vectors_Å": [[-8.5, 0.0, 8.5], [0.0, 8.5, 8.5], [-8.5, 8.5, 0.0]], "the_16_nearest_atoms_from_the_guest_by_charge_Å": {"+2": [["Se", 2.6, -0.03, -0.03], ["Se", -0.04, -0.03, 2.6], ["Se", -2.62, -0.02, 0.01], ["Se", 0.02, -0.03, -2.63], ["Zn", 1.34, 1.82, 1.34], ["Zn", -1.39, 1.77, -1.41], ["Zn", -1.39, -1.81, 1.37], ["Zn", 1.38, -1.8, -1.4], ["Se", 0.0, -3.27, -0.01], ["Se", -0.04, 3.27, -0.04], ["Zn", 1.46, -1.4, 4.12], ["Zn", 4.12, -1.41, 1.47], ["Zn", -4.14, -1.41, -1.49], ["Zn", -1.49, 1.42, 4.14], ["Zn", 4.14, 1.43, -1.49], ["Zn", -1.48, -1.41, -4.15]], "+1": [["Se", 1.99, -0.26, 1.28], ["Se", -1.27, -0.27, -1.99], ["Zn", 0.35, -2.34, -0.39], ["Zn", 0.24, 1.05, 2.55], ["Zn", -2.55, 1.04, -0.25], ["Se", -1.11, 2.52, 1.1], ["Zn", 3.22, 1.08, -0.38], ["Zn", 0.37, 1.08, -3.24], ["Se", 1.75, 2.45, -1.75], ["Se", -1.13, -3.39, 1.13], ["Zn", 0.34, 3.9, -0.35], ["Zn", -2.48, -1.84, 2.48], ["Se", -1.1, -0.44, 3.92], ["Se", -3.92, -0.44, 1.09], ["Se", 1.83, -3.39, -1.84], ["Zn", 3.21, -1.97, 2.6]], "0": [["Zn", 0.41, -2.28, -0.46], ["Se", 2.03, -0.28, 1.28], ["Se", -1.27, -0.3, -2.05], ["Zn", 0.27, 1.0, 2.46], ["Zn", -2.47, 0.99, -0.31], ["Se", -1.08, 2.5, 1.05], ["Zn", 3.2, 0.99, -0.4], ["Zn", 0.37, 1.0, -3.25], ["Se", 1.76, 2.38, -1.78], ["Se", -1.08, -3.41, 1.05], ["Zn", 0.37, 3.86, -0.39], ["Zn", -2.43, -1.87, 2.41], ["Se", -1.08, -0.47, 3.87], ["Se", -3.89, -0.47, 1.05], ["Se", 1.86, -3.43, -1.88], ["Zn", 3.2, -2.0, 2.53]]}}}, "notes": {"on all the methods": ["Charges from +4 to 0 were calculated, in a supercell of 54 atoms whose images lie 12.0 Å apart. There, at one mean-value k-point, away from Γ, VASP relaxed 113 defect structures with PBEsol, and then, with r²SCAN, the best at each charge that the defect held. A relaxation stops, often at its first step in the second functional, once it is predicted to gain under 4 meV more in the first or 8 meV in the second (16 after its first step), and that gain is counted. One that runs out of steps may have up to 50 meV left. The size correction (after Kumagai and Oba) uses a static permittivity of 9.5. Of the structures in PBEsol, 84 began from random places, at charges of +3, +2, +1 and 0, and two of these came to no usable end. An earlier best structure at each such charge was also relaxed further in PBEsol, towards a tolerance of 0.2 meV. Where PBEsol left other forms near the best there, the lowest few were relaxed in r²SCAN too. Last, seven in PBEsol began from the best structure of a nearby charge. That stage found no clearly lower state that is counted. Since the first supercell's size can decide between close structures, three more of them, at a charge of +1, were relaxed in r²SCAN in a larger one too. No clearly lower state came of that.", "Only its likeliest places and some random ones were calculated, so a lower one may have been missed.", "A guest that takes a host atom's site, and leaves that atom between the others, can count as this defect too, but the search often misses such forms. The values aren't compared with those of the two as separate defects, which may cost less.", "Only the nearest neighbours are listed, so longer bonds may be left out.", "Every value leaves out spin–orbit coupling, which in r²SCAN narrows the host's gap by 0.12 eV (7%). It is strong in the 5d shell of Pt, so any level or spin that involves that shell is less sure.", "The host was relaxed with its symmetry kept. On a coarser k-mesh that both codes took, VASP's gap with the supercell's PAW files differs from our DFT code's in HSE06 by −0.020 eV (−0.8%), and in DD-RSH-CAM by −0.033 eV (−1.1%).", "DD-RSH-CAM's share of exact exchange comes from the electronic permittivity in r²SCAN, and wasn't made self-consistent. Fitted to the screening in the random-phase approximation on r²SCAN's bands, its inverse range is 1.23 Å⁻¹.", "The search can still miss a lower structure. In 91 settled defects of a random sample, twelve further random starting structures at each charge that they held lowered the least energy at some Fermi level by over 0.1 eV in 11, in r²SCAN's first supercell. The median of those falls was 0.4 eV (17% of the gap), and the largest 1.9 eV. Counting unstable charges too, 27 of 424 states fell by over 0.1 eV. This record's search had one more round than was tested there, and how often that still misses a structure wasn't measured.", "To scale any error here, 0.1 eV is 4.1% of this crystal's gap in HSE06. The tests and other runs of ours that the methods' notes cite mostly used earlier builds of the programs."], "on r²SCAN": ["Aligned by the mean electrostatic potential, HSE06's valence-band top lies 0.34 eV below r²SCAN's, and its conduction-band bottom 0.22 eV above r²SCAN's, whose gap is 1.86 eV with the supercell's settings. Unless it is said below, a deep level stays put while those edges move, so its depth changes by that edge's shift.", "With r²SCAN, VASP also relaxed the states that are stable or nearly so in a larger supercell, of 128 atoms whose images lie 16.0 Å apart, and corrected them likewise. That changed their energies by +0.07 eV at +2, −0.02 eV at +1 and +0.03 eV at 0. The results include those changes, while the structures and the relaxation that follows a capture are the first cell's. Any other charge takes the change of the nearest one that was repeated. Counting from the valence-band top, the first cell alone gave (+2/+1) at 0.31 eV; (+1/0) at 0.57 eV.", "At a charge of +2, it has 4 Se at 2.60 to 2.63 Å and 4 Zn at 2.63 to 2.67 Å. At a charge of +1, with one unpaired electron and 64% of the atoms' spin on one Pt and one Se, it has 2 Se at 2.38 Å and 3 Zn at 2.39 to 2.77 Å.", "From its element at 0 K, whatever else that would form, it costs 0.18 eV less.", "At a charge of +1 the defect can capture an electron from the conduction-band bottom, which frees 1.80 eV. Of that relaxation, 0.10 eV is the correction for the cell's size, mostly for the ions' polarisation beyond it. The motion and its forces are only those within the cell. By the forces that set off that motion, the phonons' mean energy is 26 meV, and so the Huang–Rhys factor is 9.0. That makes the band 0.18 eV wide at half its height in the cold, and 0.27 eV at 300 K. The two states' parabolas cross 2.7 eV up, which is the classical barrier to capture without light. Any error in HSE06's gap passes into these energies. Stiff modes rule the phonons' mean energy, so the Huang–Rhys factor is a lower bound. This isn't the light of a transition within Pt's own d or f shells, which wasn't calculated. In our tests of an earlier version of this method in GaN, emission peaks were 0.15 to 0.9 eV too low, or 4 to 26% of its gap.", "Where Pt has a partly filled d or f shell, its levels are less sure, since r²SCAN misplaces such a shell. No run was made at a negative charge, since the search stops where PBEsol shows no level of the defect's own for more electrons, so such a state isn't ruled out. That near the valence-band top, and at so high a charge, (+2/+1) may not lie in the gap at all, given the error of the correction for the cell's size.", "These numbers aren't settled, and are only for information. With the Fermi level at the valence-band top, the formation energy came out at 2.35 eV at a charge of +3.", "With the Fermi level at the valence-band top, the formation energy is 3.49 eV at a charge of +4. By these runs that charge is never stable, and in a larger cell the defect may not keep it.", "The level (+2/+1) lies inside r²SCAN's own valence band, and would leave the gap if it moved with that edge to HSE06's. HSE06 often makes so wide a gap too narrow, by a few tenths of an eV or, in the widest, by over 2 eV, so levels may lie further from one edge or both than is given, and one just inside the true gap may be missed. The edges' error also passes into the formation energies of charged states, and of those with a shallow or localised carrier.", "The chemical potentials rest on energies at 0 K in r²SCAN, by our DFT code, of the elements, the host and any competing phases, each relaxed within its symmetry and searched for lower magnetic states in small cells. Those phases were picked from lists of known and predicted crystals by earlier calculations and learned potentials' estimates, so one may have been missed. Unmeasured cells that seem to be only the host with a little of the guest weren't counted."], "on HSE06": ["Our DFT code then relaxed the perfect cell and six of the defect's structures in HSE06, on the same lattice. The perfect cell's atoms hardly moved. The valence-band top is the perfect cell's highest level, moved by HSE06's step from its k-point to the true top, and the gap of 2.4 eV is HSE06's by our DFT code.", "At each structure's end our DFT code searched for a lower electronic state, with the net spin free. The atoms were held in that search, so it can miss a state that is lower only once they have moved. For the states that count it found none more than 0.03 eV lower.", "With r²SCAN, VASP also relaxed the states that are stable or nearly so in a larger supercell, of 128 atoms whose images lie 16.0 Å apart, and corrected them likewise. That changed their energies by +0.07 eV at +2, −0.02 eV at +1 and +0.03 eV at 0. HSE06 wasn't run in that cell, and its energies at those charges are given the same changes. Any other charge takes the change of the nearest one that was repeated.", "As the Fermi level rises through the gap, the defect's charge goes from +2 to +1, then 0. (+2/+1) lies 0.40 eV above the valence-band top and 2.02 eV below the conduction-band bottom. (+1/0) lies 0.56 eV above the valence-band top and 1.86 eV below the conduction-band bottom. No negative state was found to be stable in the gap.", "Counting from the valence-band top, the study from r²SCAN's energies, in the same gap, has (+2/+1) at 0.23 eV; (+1/0) at 0.62 eV.", "At a charge of +2, it has 4 Se at 2.57 Å and 4 Zn at 2.66 to 2.70 Å. At a charge of +1, with one unpaired electron and 80% of the atoms' spin on one Pt and two Se, it has 2 Se at 2.35 Å and 3 Zn at 2.41 to 2.79 Å. At a charge of 0, it has 3 Zn at 2.35 to 2.70 Å and 2 Se at 2.41 Å.", "The defect's own relaxation in HSE06 gained 0.08 eV at +4, 0.06 eV at +3, 0.02 eV at +2, 0.01 eV at +1 and 0.01 eV at 0.", "At a charge of +1 the defect can capture an electron from the conduction-band bottom, which frees 1.86 eV. Of that relaxation, 0.10 eV is the correction for the cell's size, mostly for the ions' polarisation beyond it. The motion and its forces are only those within the cell. By the forces that set off that motion, the phonons' mean energy is 27 meV, and so the Huang–Rhys factor is 11. That makes the band 0.21 eV wide at half its height in the cold, and 0.30 eV at 300 K. The two states' parabolas cross 2.1 eV up, which is the classical barrier to capture without light. Any error in HSE06's gap passes into these energies. Stiff modes rule the phonons' mean energy, so the Huang–Rhys factor is a lower bound. This isn't the light of a transition within Pt's own d or f shells, which wasn't calculated. This hybrid's light, as it's calculated here, wasn't checked against measurement.", "Where Pt has a partly filled d or f shell, its levels are less sure, since its starting structures and spins come from semilocal functionals, and a hybrid too can misplace such a shell. No run was made at a negative charge, since the search stops where PBEsol shows no level of the defect's own for more electrons, so such a state isn't ruled out.", "The charge +1 is stable by only 0.08 eV, which is within this method's error, so it may not be stable at all. HSE06 often makes so wide a gap too narrow, by a few tenths of an eV or, in the widest, by over 2 eV, so levels may lie further from one edge or both than is given, and one just inside the true gap may be missed."], "on DD-RSH-CAM": ["Our DFT code then relaxed the perfect cell and six of the defect's structures in DD-RSH-CAM, on the same lattice. The perfect cell's atoms hardly moved. The valence-band top is the perfect cell's highest level, moved by DD-RSH-CAM's step from its k-point to the true top, and the gap of 3.1 eV is DD-RSH-CAM's by our DFT code. DD-RSH-CAM's share of exact exchange falls from 100% at short range to 16% at long range, which is the inverse of the crystal's electronic permittivity, and is half way between at 0.4 Å.", "At each structure's end our DFT code searched for a lower electronic state, with the net spin free. The atoms were held in that search, so it can miss a state that is lower only once they have moved. For the states that count it found none more than 0.03 eV lower.", "With r²SCAN, VASP also relaxed the states that are stable or nearly so in a larger supercell, of 128 atoms whose images lie 16.0 Å apart, and corrected them likewise. That changed their energies by +0.07 eV at +2, −0.02 eV at +1 and +0.03 eV at 0. DD-RSH-CAM wasn't run in that cell, and its energies at those charges are given the same changes. Any other charge takes the change of the nearest one that was repeated.", "As the Fermi level rises through the gap, the defect's charge goes from +2 to 0. (+2/0) lies 0.82 eV above the valence-band top and 2.26 eV below the conduction-band bottom. It takes more than one electron at once, but there the charge +1 lies 0.00 eV higher, so near that a negative U isn't shown. No negative state was found to be stable in the gap.", "Counting from the valence-band top, the study from r²SCAN's energies, in HSE06's gap of 2.4 eV, has (+2/+1) at 0.23 eV; (+1/0) at 0.62 eV. That puts (+2/+1) 2.19 eV and (+1/0) 1.80 eV below HSE06's conduction-band bottom.", "At a charge of +2, it has 4 Se at 2.57 Å and 4 Zn at 2.67 to 2.70 Å. At a charge of 0, it has 3 Zn at 2.35 to 2.71 Å and 2 Se at 2.40 Å.", "The defect's own relaxation in DD-RSH-CAM gained 0.11 eV at +4, 0.09 eV at +3, 0.05 eV at +2, 0.04 eV at +1 and 0.03 eV at 0.", "The following capture's numbers are only for information, and aren't settled, since one of its two states isn't counted as stable. At a charge of +2 the defect can capture an electron from the conduction-band bottom, which frees 2.26 eV. The atoms then rearrange, by 26.0 amu^½ Å in mass-weighted distance, and give 0.24 eV to phonons, so the emission peaks at 2.01 eV. Of that relaxation, 0.10 eV is the correction for the cell's size, mostly for the ions' polarisation beyond it. The motion and its forces are only those within the cell. An atom moves by 1.5 Å or more, even to the nearest copy of the final structure. By the forces that set off that motion, the phonons' mean energy is 37 meV, and so the Huang–Rhys factor is 6.6. That makes the band 0.22 eV wide at half its height in the cold, and 0.29 eV at 300 K. The two states' parabolas cross 4.2 eV up, which is the classical barrier to capture without light. Any error in DD-RSH-CAM's gap passes into these energies. This capture is at the level (+2/+1), 0.82 eV above the valence-band top and 2.26 eV below the conduction-band bottom. That isn't among the levels above, since the state at a charge of +1 misses being stable by 0.00 eV where it comes nearest. In that state, with one unpaired electron and 84% of the atoms' spin on one Pt and two Se, it has 2 Se at 2.37 Å and 3 Zn at 2.41 to 2.82 Å.", "Where Pt has a partly filled d or f shell, its levels are less sure, since its starting structures and spins come from semilocal functionals, and a hybrid too can misplace such a shell. No run was made at a negative charge, since the search stops where PBEsol shows no level of the defect's own for more electrons, so such a state isn't ruled out."]}, "run_times": ["HSE06 single point, with a search for lower states, in our DFT code (54 atoms): 17 s on one H100.", "HSE06 relaxation, with a search for lower states, in our DFT code (54 atoms): 15 s on one H200.", "HSE06 band edges of the host in our DFT code (2 atoms): 7 s on 16 vCPUs (AMD EPYC).", "HSE06 relaxation, with a search for lower states, in our DFT code, 6 runs (55 atoms): 393 to 1,166 s each on 8 vCPUs (AMD EPYC, Intel Xeon).", "DD-RSH-CAM single point, with a search for lower states, in our DFT code (54 atoms): 27 s on one H200.", "DD-RSH-CAM relaxation, with a search for lower states, in our DFT code (54 atoms): 15 s on one H200.", "DD-RSH-CAM band edges of the host in our DFT code (2 atoms): 10 s on 16 vCPUs (AMD EPYC).", "DD-RSH-CAM relaxation, with a search for lower states, in our DFT code, 7 runs (55 atoms): 437 to 2,086 s each on 8 vCPUs (AMD EPYC, Intel Xeon).", "HSE06 single point, with a search for lower states, in our DFT code (55 atoms): 239 s on 8 vCPUs (Intel Xeon).", "DD-RSH-CAM single point, with a search for lower states, in our DFT code (55 atoms): 820 s on 8 vCPUs (Intel Xeon).", "HSE06 single point of a reference in our DFT code (1 atoms): 9 s on 8 vCPUs (AMD EPYC).", "r²SCAN single point, with a search for lower states, in our DFT code, 4 runs (54 to 55 atoms): 65 to 207 s each on 8 vCPUs (AMD EPYC, Intel Xeon).", "r²SCAN single point of a reference in our DFT code (1 atoms): 3 s on 8 vCPUs (AMD EPYC).", "G₀W₀ of the host in our DFT code (2 atoms): 23 s on 16 vCPUs (Intel Xeon).", "G₀W₀ of a doped supercell in our DFT code, 2 runs (55 atoms): 93 to 102 s each on 16 vCPUs (Intel Xeon)."]}